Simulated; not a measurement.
{"formula": "SrZn2WN4", "space_group": "I-42m", "property": "electric field gradients and quadrupole couplings", "method": {"name": "r²SCAN", "program": "dft", "known_error": "In our tests on 74 crystals, 83 quadrupole couplings of various elements lay typically 10% from the measured ones, and within 25% four times in five, though small ones can be far off."}, "notes": ["The gradients are for atoms at rest. Vzz is the tensor's principal value of largest size. A coupling is the size of eQVzz/h, for the isotope's tabulated quadrupole moment Q (Stone, IAEA, INDC(NDS)-0833, 2021).", "Spin–orbit coupling is left out, which can move the gradients at and beside W. In our tests it moved some heavy elements' by next to nothing, and Bi's in Bi₂Se₃ by over half.", "We haven't compared a gradient at W with measurement, so the known error doesn't cover it.", "The remaining notes are on the crystal's structure and ground state.", "The gap in r²SCAN is typically 20 to 30% too narrow, by our tests."], "structure": {"cell": {"a": 5.345, "c": 7.589}, "sites": [["Sr", "2a", 0, 0, 0], ["Zn", "4d", 0, 0.5, 0.25], ["W", "2b", 0, 0, 0.5], ["N", "8i", 0.1998, 0.1998, 0.3548]], "relaxed_in": "r²SCAN", "starting_structure": "a calculated one from the Alexandria database"}, "values": {"sites": {"Sr": {"Vzz_1e21_V_per_m2": 5.62, "asymmetry": 0.0, "isotope": "87Sr", "quadrupole_coupling_size_MHz": 41.5, "highest_NQR_line_MHz": 6.91}, "Zn": {"Vzz_1e21_V_per_m2": 8.58, "asymmetry": 0.0, "isotope": "67Zn", "quadrupole_coupling_size_MHz": 25.3, "highest_NQR_line_MHz": 7.59}, "W": {"Vzz_1e21_V_per_m2": -19.0, "asymmetry": 0.0}, "N": {"Vzz_1e21_V_per_m2": 3.41, "asymmetry": 0.72, "Vzz_axis": "at right angles to c", "isotope": "14N", "quadrupole_coupling_size_MHz": 1.68, "highest_NQR_line_MHz": 1.56}}}, "ground_state": {"method": "r²SCAN", "program": "dft", "energy_above_hull_meV_per_atom": 65, "magnetic_order": "none"}, "notes_on_the_results": {"notes": ["By Löwdin's projections, N's p orbital along the axis of Vzz holds 1.45 electrons, and the two across it 1.47 each on average. These counts move charge from anions to cations, so they compare only between sites with like neighbours, and to about 0.03 electron. In our tests an imbalance of under 0.2 electron followed the gradient poorly."]}, "run_times": {"this_property": ["r²SCAN single point with electric field gradients (8 atoms, 7×7×7 k-mesh): 7 s on 4 vCPUs (AMD EPYC).", "r²SCAN single point (8 atoms, 7×7×7 k-mesh): 8 s on 4 vCPUs (AMD EPYC).", "Together these used 60 vCPU-seconds."]}}